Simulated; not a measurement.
{"formula": "MnCu5Au6", "space_group": "P2/m", "property": "Bader charges", "method": {"name": "r²SCAN, with Bader's analysis of the density", "program": "our DFT code", "known_error": "In our tests on over 100 crystals, our DFT code's and VASP's mean charges of an element differed by 0.01 e in the median, and by about 0.3 e at most, in perchlorates, where our DFT code's match a calculation with all the electrons."}, "notes": ["Sites are numbered by element in the order of the structure's list, and are given only where an element's atoms differ by 0.05 e or more.", "A Bader charge is not an oxidation state: in a salt it's usually smaller, and in an alloy it also counts how the atoms share the space.", "Our own script averages the atoms' charges, and gives any maximum of the density on a bond between two like atoms of a non-metal or metalloid to those atoms.", "Electrons between the atoms, as in an electride, count as an atom's unless the density has a maximum there.", "The values leave out spin–orbit coupling.", "The remaining notes are on the crystal's structure and ground state.", "r²SCAN can give a metal moments that are too large, or that the real one lacks, and can choose the wrong order."], "structure": {"cell": {"a": 4.582, "b": 5.809, "c": 6.742, "beta": 96.74}, "sites": [["Mn", "1a", 0, 0, 0], ["Cu", "1b", 0, 0.5, 0], ["Cu", "2m", 0.3309, 0, 0.6678], ["Cu", "2n", 0.3286, 0.5, 0.6717], ["Au", "2j", 0.5, 0.2529, 0], ["Au", "4o", 0.1729, 0.2521, 0.338]], "relaxed_in": "r²SCAN", "starting_structure": "a calculated one from the Alexandria database"}, "values": {"mean_charges_e": {"Mn": 1.03, "Cu": 0.34, "Au": -0.45}, "charges_of_unlike_sites_e": {"Cu1": 0.3, "Cu2": 0.33, "Cu3": 0.35, "Au1": -0.5, "Au2": -0.42}, "mean_basin_volumes_Å3": {"Mn": 10.6, "Cu": 11.2, "Au": 18.6}}, "ground_state": {"method": "r²SCAN", "program": "our DFT code", "energy_above_hull_meV_per_atom": 19, "magnetic_order": "antiferromagnetic"}, "run_times": {"this_property": ["Our DFT code, r²SCAN single point with Bader charges (24 atoms, 294 k-points, spin-polarised): 2.3 min on 16 vCPUs (AMD EPYC)."]}}